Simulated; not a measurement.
{"formula": "BaErCuS3", "space_group": "Cmcm", "property": "vacancy", "of": {"defect": "Cu vacancy", "charge": 0}, "method": {"name": "r²SCAN supercell, relaxed in a fixed cell", "program": "our DFT code", "known_error": "In 25 pure metals the vacancy's energy was 0.3 eV from the measured one on average and up to 1.1 eV off, and five vacancies other than O's in compounds with a gap were 0.2 to 1.1 eV too low; no alloy or metallic compound was checked, and of magnetic compounds only two oxides, whose O vacancies were 0.3 and 0.9 eV too high."}, "notes": ["It is in a supercell of 60 atoms that repeats every 10.1 Å.", "The 4f electrons of Er are held in the core, so a vacancy's electrons or holes can't change their number here. If they do in the real crystal, the vacancy takes less energy.", "In the compound the chemical potential of Cu is at most its element's, and wherever it is lower, the vacancy costs less by as much.", "This functional tends to spread holes that may really be localised, with a distortion and a deep level, and no starting structure was made to localise a single one.", "Only the neutral defect was calculated, though in a crystal with a gap a charged one may cost less.", "The remaining notes are on the crystal's structure and ground state.", "Er is calculated as trivalent, with its 4f electrons held in the core, so their moment and levels are left out. Its PAW file is pslibrary's, regenerated with an added f projector that was set by agreement with VASP.", "r²SCAN puts Cu's and Ag's filled d levels too high, so such a compound's gap is typically 0.6 to 1.1 eV too narrow, and can close."], "caution": "Some of these results are doubtful; see the notes after them.", "structure": {"cell": {"a": 3.984, "b": 13.522, "c": 10.139}, "sites": [["Ba", "4c", 0, 0.256, 0.25], ["Er", "4a", 0, 0, 0], ["Cu", "4c", 0, 0.5322, 0.25], ["S", "4c", 0, 0.9351, 0.25], ["S", "8f", 0, 0.3696, 0.562]], "relaxed_in": "r²SCAN", "starting_structure": "a calculated one from the Materials Project"}, "values": {"formation_energy_with_its_atom_put_in_its_element_eV": 1.03, "the_same_with_no_atom_moved_eV": 1.31, "element_as": "fcc Cu (space group Fm-3m)", "change_of_net_moment_without_4f_moments_muB": null}, "ground_state": {"method": "r²SCAN", "program": "our DFT code", "energy_above_hull_meV_per_atom": 0, "magnetic_order_without_4f_moments": "none"}, "notes_on_the_results": {"notes": ["Relaxing moves the nearest atoms: 4 S by 0.10 Å outwards.", "It has no moment in this cell, where both spins share an odd number of electrons equally, though a lone vacancy would have at least one unpaired. The crystal's gap in r²SCAN is 1.39 eV, and the vacancy leaves 1.0 holes in the valence band or near it. Electrons or holes crowd the band of so small a cell, and an estimate of that, 0.13 eV, has been taken off the energy. Even so, the vacancy's energy can lie 0.5 eV from a lone one's.", "A learned potential (PET-OMat) gave DFT its first guess, and found no other low minimum by pushing the atoms around this vacancy.", "The remaining notes are on the crystal's structure and ground state.", "Learned potentials relaxed some other structures of this formula and put them higher, and DFT didn't calculate them, so one may still be lower."]}, "run_times": {"this_property": ["The learned potential PET-OMat, relaxations of a supercell with a vacancy (59 atoms, 1 defect position): 54 s on 16 vCPUs (AMD EPYC).", "Our DFT code, r²SCAN relaxation in a fixed cell, 2 runs (6 k-points): 24 s (60 atoms, 4 steps) and 28 s (59 atoms, 5 steps) on 16 vCPUs (AMD EPYC).", "Our DFT code, r²SCAN single point, 3 runs (59 atoms): from 34 s to 90 s (both of those: 6 k-points, spin-polarised) on 16 vCPUs, summing to 2.6 min.", "Our DFT code, r²SCAN single point, 3 runs: from 5 s (12 atoms, 30 k-points) to 55 s (59 atoms, 6 k-points) on 4 vCPUs, summing to 73 s.", "Together these used 76 vCPU-minutes.", "Its runs, timed or not, include those on the perfect crystal, but not any shared ones behind its element's energy."]}}